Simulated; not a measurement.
{"formula": "RhO(SO4)", "space_group": "C2/c", "property": "orbital make-up of the electronic states", "method": {"name": "r²SCAN, with Löwdin's projections of the states", "program": "our DFT code", "known_error": "In our tests on 61 crystals, our DFT code and VASP agreed within 0.05 eV on a centre and 1 point on a share nine times in ten, but another choice of orbitals often changes a share by 10 to 60% of itself, and typically moves a centre by 0.1 eV, or by 0.3 for an early metal's d and 0.7 for a metal's p."}, "notes": ["Our DFT code projects the states on free atoms' orbitals, made orthogonal by Löwdin's method, and our own script averages over energy, so counts and shares are approximate.", "The remaining notes are on the crystal's structure and ground state.", "Without a U, r²SCAN can turn an insulating oxide or halide with moments into a metal.", "r²SCAN can give a metal moments that are too large, or that the real one lacks, and can choose the wrong order."], "caution": "The crystal's structure or ground state is in some doubt; see the notes after the results.", "values": {"filled_shells": null, "shares_at_the_fermi_level_percent": null}, "structure": {"cell": {"a": 7.209, "b": 7.146, "c": 7.088, "beta": 119.27}, "sites": [["Rh", "4a", 0, 0, 0], ["S", "4e", 0, 0.3877, 0.25], ["O", "4e", 0, 0.9096, 0.25], ["O", "8f", 0.0145, 0.2744, 0.4311], ["O", "8f", 0.181, 0.4798, 0.8318]], "relaxed_in": "r²SCAN", "starting_structure": "a calculated one from the Alexandria database"}, "ground_state": {"method": "r²SCAN", "program": "our DFT code", "energy_above_hull_meV_per_atom": 78, "magnetic_order": "ferromagnetic", "kind_of_order_is_decided_in_this_method": false}, "notes_on_the_results": {"notes": ["A run for this analysis departs from the ground state's: a moment differs by 0.17 μB. So one of the two isn't converged, or they are in different states. For that reason its figures, which follow, don't count as the crystal's values. Filled states per atom, of the shells that this analysis covers, with their centre, and in brackets their mean energies around the 10% and the 90% mark: Rh 4d, 7.0 electrons at −3.66 eV (−7.76 to −0.80); S 3p, 1.2 electrons at −8.36 eV (−9.56 to −4.51); O 2p, 4.8 electrons at −4.85 eV (−9.17 to −1.87). Energies are from the Fermi level, and states are counted down to −12 eV. A shell may have gaps between its marks, and a little weight in a distant band can pull either one far out.", "A run for this analysis departs from the ground state's: a moment differs by 0.17 μB. So one of the two isn't converged, or they are in different states. For that reason its figures, which follow, don't count as the crystal's values. States at the Fermi level, per eV and per atom of each element: Rh 4d 0.826, S 3p 0.005 and O 2p 0.196. So the states there are 44% Rh 4d, 53% O 2p and 3% in other orbitals. All the states, of both spins, per eV and atom: 0.266 at the Fermi level. Below it they average 0.186 over 0.3 eV and 0.333 over 1.5 eV, and above it 0.230 and 0.245. Within 1.5 eV of the Fermi level, and averaged over about 0.1 eV, that density is highest (0.63) at −1.30 eV, and stays above half of that from −1.98 to −1.07 eV, which reaches beyond those 1.5 eV. It is lowest (0.14) at +0.50 eV.", "The remaining notes are on the crystal's structure and ground state.", "The magnetic order is undecided, since a rougher run with opposed spins, which are slight within the atomic spheres, ended near or below parallel spins and wasn't followed up."]}, "run_times": {"this_property": ["Our DFT code, r²SCAN single point with density of states, 2 runs (14 atoms, 2,156-point k-mesh for the density of states, spin-polarised): 79 s (384 k-points) and 3.0 min (1,296 k-points) on 16 vCPUs (AMD EPYC)."]}}